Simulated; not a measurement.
{"formula": "Rb2Ga2Te3", "space_group": "C2/m", "property": "electric field gradients and quadrupole couplings", "method": {"name": "r²SCAN+rVV10", "program": "dft", "known_error": "In our tests on 74 crystals, 83 quadrupole couplings of various elements lay typically 10% from the measured ones, and within 25% four times in five, though small ones can be far off."}, "notes": ["The gradients are for atoms at rest. Vzz is the tensor's principal value of largest size. A coupling is the size of eQVzz/h, for the isotope's tabulated quadrupole moment Q (Stone, IAEA, INDC(NDS)-0833, 2021). A site's number counts its element's sites in the structure's order.", "Spin–orbit coupling is left out, which can move the gradients at and beside Te. In our tests it moved some heavy elements' by next to nothing, and Bi's in Bi₂Se₃ by over half.", "The remaining notes are on the crystal's structure and ground state.", "The gap in r²SCAN+rVV10 is typically 20 to 30% too narrow, by our tests."], "caution": "Some of these results are doubtful; see the notes after them.", "structure": {"cell": {"a": 7.773, "b": 13.424, "c": 9.993, "beta": 104.94}, "sites": [["Rb", "2a", 0, 0, 0], ["Rb", "2d", 0, 0.5, 0.5], ["Rb", "4g", 0, 0.3478, 0], ["Ga", "8j", 0.0411, 0.1686, 0.6263], ["Te", "4i", 0.2131, 0, 0.7286], ["Te", "8j", 0.2379, 0.1817, 0.2615]], "relaxed_in": "r²SCAN+rVV10", "starting_structure": "a guess, made by putting other elements into another crystal's structure, and relaxing or resizing it with learned potentials"}, "values": {"sites": {"Rb1": {"Vzz_1e21_V_per_m2": -5.45, "asymmetry": 0.15, "isotope": "87Rb", "quadrupole_coupling_size_MHz": 17.6, "highest_NQR_line_MHz": 8.82}, "Rb2": {"Vzz_1e21_V_per_m2": -1.67, "asymmetry": 0.58, "isotope": "87Rb", "quadrupole_coupling_size_MHz": 5.39, "highest_NQR_line_MHz": 2.84}, "Rb3": {"Vzz_1e21_V_per_m2": -4.2, "asymmetry": 0.23, "isotope": "87Rb", "quadrupole_coupling_size_MHz": 13.6, "highest_NQR_line_MHz": 6.84}, "Ga": {"Vzz_1e21_V_per_m2": -7.24, "asymmetry": 0.03, "Vzz_axis": "towards a neighbouring Ga", "isotope": "69Ga", "quadrupole_coupling_size_MHz": 30.0, "highest_NQR_line_MHz": 15.0}, "Te1": {"Vzz_1e21_V_per_m2": -33.8, "asymmetry": 0.83}, "Te2": {"Vzz_1e21_V_per_m2": -34.6, "asymmetry": 0.75}}}, "ground_state": {"method": "r²SCAN+rVV10", "program": "dft", "energy_above_hull_meV_per_atom": 0, "magnetic_order": "none"}, "notes_on_the_results": {"notes": ["By Löwdin's projections, Ga's p orbital along the axis of Vzz holds 0.75 electrons, and the two across it 0.58 each on average. These counts move charge from anions to cations, so they compare only between sites with like neighbours, and to about 0.03 electron. In our tests an imbalance of under 0.2 electron followed the gradient poorly.", "Where the asymmetry is near 1, Vzz's sign and axis say little."]}, "run_times": {"this_property": ["r²SCAN+rVV10 single point with electric field gradients (14 atoms, 96 k-points): 27 s on 16 vCPUs (Intel Xeon).", "r²SCAN+rVV10 single point (14 atoms, 96 k-points): 22 s on 16 vCPUs (Intel Xeon).", "Together these used 13 vCPU-minutes."]}}